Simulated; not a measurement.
{"formula": "C22H42Si2", "space_group": "P-1", "property": "spin–orbit splittings at the band edges", "method": {"name": "r²SCAN with spin–orbit coupling", "program": "dft", "known_error": "In our tests on 11 semiconductors with no atom heavier than tellurium, r²SCAN's split-off energies were typically 5% under the measured ones (in Carrier and Wei, arXiv:cond-mat/0403409), while its gaps are usually too narrow, and its spin splittings have had only one test against measurement (Sakano et al., arXiv:1205.3005)."}, "notes": ["The bands, and so the gap, were made self-consistent with spin–orbit coupling, with no atom moved.", "The crystal has an inversion, which with time reversal keeps every level twofold, so no band's spins are split.", "Coordinates of k are in the reciprocal axes of the conventional cell.", "The remaining notes are on the crystal's structure and ground state.", "In a crystal of molecules, the gap in r²SCAN+rVV10 was typically 35 to 45% narrower than by G₀W₀ in our tests."], "structure": {"cell": {"a": 6.917, "b": 7.878, "c": 10.346, "alpha": 90.77, "beta": 83.16, "gamma": 80.17}, "sites": [["Si", "2i", 0.2508, 0.2206, 0.2304], ["C", "2i", 0.0149, 0.7299, 0.8038], ["C", "2i", 0.0283, 0.7551, 0.9492], ["C", "2i", 0.1134, 0.5477, 0.7549], ["C", "2i", 0.1269, 0.2049, 0.4999], ["C", "2i", 0.2404, 0.8598, 0.2427], ["C", "2i", 0.2635, 0.2913, 0.4042], ["C", "2i", 0.3617, 0.9895, 0.1801], ["C", "2i", 0.3831, 0.3567, 0.1213], ["C", "2i", 0.4201, 0.0609, 0.8004], ["C", "2i", 0.458, 0.4489, 0.0428], ["C", "2i", 0.4713, 0.2716, 0.4453], ["H", "2i", -0.0245, 0.2237, 0.4753], ["H", "2i", 0.027, 0.4517, 0.7941], ["H", "2i", 0.0485, 0.1185, 0.0122], ["H", "2i", 0.0387, 0.3415, -0.0048], ["H", "2i", 0.0928, 0.8228, 0.75], ["H", "2i", 0.0854, 0.8885, 0.2256], ["H", "2i", 0.1291, 0.5344, 0.6487], ["H", "2i", 0.121, 0.2564, 0.5991], ["H", "2i", 0.1822, 0.7412, 0.9682], ["H", "2i", 0.1789, 0.0659, 0.5015], ["H", "2i", 0.203, 0.4302, 0.4067], ["H", "2i", 0.2611, 0.5145, 0.7853], ["H", "2i", 0.2443, 0.8577, 0.3479], ["H", "2i", 0.3005, 0.7293, 0.2034], ["H", "2i", 0.3532, 0.9844, 0.0747], ["H", "2i", 0.3315, 0.967, 0.8402], ["H", "2i", 0.3573, 0.1863, 0.8482], ["H", "2i", 0.4027, 0.0719, 0.6971], ["H", "2i", 0.4284, 0.6709, 0.6236], ["H", "2i", 0.4671, 0.3336, 0.5413], ["H", "2i", 0.4644, 0.8641, 0.5476]], "relaxed_in": "r²SCAN+rVV10", "starting_structure": "a measured one from the Crystallography Open Database"}, "values": {"r²SCAN_gap_without_the_coupling_eV": 3.74, "r²SCAN_gap_with_the_coupling_eV": 3.74, "valence_top_at": "zone-boundary point k = (0.5, 0.5, 0)", "conduction_bottom_at": "zone-boundary point k = (0.5, 0.5, 0)", "valence_spin_splitting_meV": 0, "valence_spin_splitting_coefficient_α_eV_Å": 0, "conduction_spin_splitting_meV": 0, "conduction_spin_splitting_coefficient_α_eV_Å": 0}, "ground_state": {"method": "r²SCAN+rVV10", "program": "dft", "energy_above_hull_meV_per_atom": 116, "magnetic_order": "none"}, "notes_on_the_results": {"notes": ["Without the coupling, neither edge is a threefold level that lies clear of the other bands, so no split-off energy is given.", "The remaining notes are on the crystal's structure and ground state.", "Its volume ends 6% smaller than in the measured structure from which it began. The calculation leaves out thermal and zero-point expansion."]}, "run_times": {"this_property": ["r²SCAN single point, 2 runs (66 atoms): 5 s (18 k-points) and 16 s (80 k-points) on 16 vCPUs (AMD EPYC).", "r²SCAN single point with band energies, 2 runs (66 atoms, 18 k-points): 6 s (bands at 15 k-points) and 12 s (bands at 53 k-points) on 16 vCPUs (AMD EPYC).", "r²SCAN+SOC single point with band energies (66 atoms, 18 k-points, with a search for the band edges over many further k-points): 56 s on 16 vCPUs (Intel Xeon).", "Together these used 25 vCPU-minutes."]}}